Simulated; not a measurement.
{"formula": "CaAl2O4", "space_group": "P2_1/c", "property": "electronic permittivity and Born charges", "method": {"name": "HSE06 perturbation theory, with the ions held, on the structure from r²SCAN", "program": "dft", "known_error": "In our tests of HSE06 on 19 crystals without moments, the electronic permittivity was typically 2% from the measured one, and at worst 35% too low."}, "notes": ["The indices and the reflectance, at normal incidence, hold well below the gap and above the vibrations, and the polarisability is by Clausius and Mossotti's relation. A single permittivity is a mean over directions, and the single index and the reflectance follow from the mean electronic permittivity. The principal indices are listed lowest first, and the birefringence is their spread.", "Tensors have x along a and y in the plane of a and b, and a Born tensor is that of the atom at its site's listed position, with a row for each direction of the field. An element's sites are numbered in the structure's order.", "The structure's stability wasn't tested in HSE06.", "The remaining notes are on the crystal's structure and ground state.", "The measured crystal that matches it was made under high pressure, and may be only metastable at normal pressure.", "A real form can lie above another if it is made at high pressure or temperature. DFT can also misrank two forms, as r²SCAN puts rutile above anatase, and hcp Co above bcc.", "The gap in r²SCAN is typically 20 to 30% too narrow, by our tests."], "caution": "The crystal's structure or ground state is in some doubt; see the notes after the results.", "values": {"electronic_permittivity": 2.72, "refractive_index": 1.65, "principal_refractive_indices": [1.636, 1.652, 1.662], "birefringence": 0.026, "reflectance_below_the_gap": 0.06, "electronic_polarisability_Å3_per_formula_unit": 7.61, "electronic_permittivity_tensor": [[2.68, 0, 0.02], [0, 2.73, 0], [0.02, 0, 2.76]], "born_charges_e": [{"site": "Ca1", "mean": 2.41, "tensor": [[2.44, -0.06, 0.13], [-0.05, 2.38, -0.05], [0.12, -0.03, 2.43]]}, {"site": "Ca2", "mean": 2.39, "tensor": [[2.43, -0.06, 0.07], [-0.03, 2.36, 0.23], [0.1, 0.22, 2.39]]}, {"site": "Al1", "mean": 2.51, "tensor": [[2.37, 0.07, 0.06], [-0.05, 2.56, -0.04], [0.06, -0.01, 2.6]]}, {"site": "Al2", "mean": 2.55, "tensor": [[2.43, 0.09, -0.15], [0.04, 2.55, 0.09], [-0.15, 0.09, 2.65]]}, {"site": "Al3", "mean": 2.53, "tensor": [[2.5, -0.08, -0.05], [-0.12, 2.55, 0], [0.01, -0.02, 2.52]]}, {"site": "Al4", "mean": 2.54, "tensor": [[2.35, 0.04, 0.16], [-0.01, 2.59, -0.11], [0.1, -0.05, 2.67]]}, {"site": "O1", "mean": -1.88, "tensor": [[-2.29, 0.04, -0.01], [0.08, -1.81, -0.06], [0.02, -0.06, -1.53]]}, {"site": "O2", "mean": -1.85, "tensor": [[-1.61, -0.29, -0.25], [-0.26, -2.17, 0.13], [-0.21, 0.13, -1.79]]}, {"site": "O3", "mean": -1.87, "tensor": [[-1.74, 0.13, 0.19], [0.16, -1.91, 0.15], [0.15, 0.13, -1.96]]}, {"site": "O4", "mean": -1.88, "tensor": [[-1.62, -0.24, -0.12], [-0.19, -2.17, -0.02], [-0.12, -0.04, -1.86]]}, {"site": "O5", "mean": -1.84, "tensor": [[-1.56, -0.31, 0.02], [-0.29, -1.77, 0.08], [0.02, 0.08, -2.2]]}, {"site": "O6", "mean": -1.86, "tensor": [[-1.68, -0.01, -0.31], [-0.02, -1.85, 0.16], [-0.28, 0.21, -2.06]]}, {"site": "O7", "mean": -1.86, "tensor": [[-1.74, -0.37, 0.15], [-0.33, -1.83, 0.16], [0.08, 0.14, -2.02]]}, {"site": "O8", "mean": -1.88, "tensor": [[-2.29, -0.05, 0.1], [-0.07, -1.5, 0.07], [0.1, 0.08, -1.86]]}]}, "measured": ["Measured: refractive index 1.643 (at 589 nm).", "Measured: refractive index 1.643 (at 589 nm, single value).", "Measured: size of the birefringence 0.02 (single crystal, at 589 nm)."], "structure": {"cell": {"a": 7.937, "b": 8.604, "c": 10.274, "beta": 94.99}, "sites": [["Ca", "4e", 0.0008, 0.2141, 0.128], ["Ca", "4e", 0.4653, 0.2413, 0.1461], ["Al", "4e", 0.1787, 0.5559, 0.1388], ["Al", "4e", 0.2255, 0.0591, 0.3682], ["Al", "4e", 0.2934, 0.6081, 0.6162], ["Al", "4e", 0.304, 0.0976, 0.8901], ["O", "4e", 0.0212, 0.5156, 0.8301], ["O", "4e", 0.151, 0.7424, 0.0726], ["O", "4e", 0.2147, 0.0654, 0.0393], ["O", "4e", 0.23, 0.2442, 0.2921], ["O", "4e", 0.2712, 0.0777, 0.5376], ["O", "4e", 0.2844, 0.5752, 0.2974], ["O", "4e", 0.3495, 0.5665, 0.7824], ["O", "4e", 0.4886, 0.6578, 0.5612]], "relaxed_in": "r²SCAN", "starting_structure": "a measured one from the Crystallography Open Database"}, "ground_state": {"method": "r²SCAN", "program": "dft", "energy_above_hull_meV_per_atom": 10, "magnetic_order": "none"}, "notes_on_the_results": {"notes": ["The remaining notes are on the crystal's structure and ground state.", "The crystal lies 10 meV per atom above another structure of this formula, one from the Materials Project in space group P2_1/m."]}, "run_times": {"this_property": ["HSE06 single point (56 atoms, 4 k-points): 27 s on 16 vCPUs (AMD EPYC).", "HSE06 DFPT permittivity and Born charges with their ground state (56 atoms, 4 k-points): 19 min on 16 vCPUs (AMD EPYC).", "Together these used 5.1 vCPU-hours."]}}